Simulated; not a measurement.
{"material": "amorphous Ti₀.₉La₀.₁O₁.₉₅ on 4H-SiC", "family": "amorphous insulators on GaN and silicon carbide", "design": {"channel": "4H-SiC", "host": "Ti", "guest": "La", "share": 0.1, "nitrogen": 0}, "what": "one cell of amorphous Ti₀.₉La₀.₁O₁.₉₅", "formula": "La4Ti31O68", "method": "Quenched from the melt with the learned potential PET-MAD, which also gave the vibrations, and relaxed with its cell in r²SCAN (our DFT code). The gap with vibrations is from one snapshot, so its difference from the gap at rest is noisy. A gap is at Γ. It passes over one filled level for every 20 anions, and up to as many empty ones that are spread over fewer than ten atoms. The number of empty levels that are passed over is 0 in r²SCAN, 0 in HSE06, and in dielectric-dependent PBE0 0 at rest and 3 in the snapshot. So those four gaps may not all end on the same level. With no empty level passed over in each, and the same filled ones, the gaps would be 3.32, 4.50, 4.92 and 4.63 eV. Our DFT code is version 0.2.0, and VASP is version 6.6.1, in our patched build r10. PET-MAD gives forces in two ways, as the gradient of its energy and by a quicker direct prediction, which needn't agree with it. This cell was quenched with the gradient, and the glasses in the method's own check against measurements with the direct forces. The optical permittivity is from r²SCAN in VASP.", "check_against_measurements": {"summary": "Barriers for holes were compared with 18 photoemission values from three groups, mostly of simple oxides on GaN. A change of insulator within one group's values was 0.63 eV off, against 1.03 eV for predicting no change, but among the metal oxides alone it was hardly better than predicting no change. Barriers for electrons failed the same check (1.6 eV off, no better than no change), and oxynitrides, the interface's own dipole and the other properties are unchecked.", "properties": {"barrier for holes": {"bar": "missed, with an error in a change of 0.63 eV, where 0.5 was allowed and predicting no change gives 1.03", "least_change_taken_as_resolved": "0.65 eV"}}, "failed": {"barrier for electrons": "an error in a change of 1.63 eV, against a bar of 0.50 and 1.60 for predicting no change"}}, "known_limit": "Against 12 measured cases on GaN and SiC, ten of this method's conduction edges were within about 0.8 eV, as often high as low. MgO's was about 3 eV too low, and that of an oxide of Al and Ti 1.5 eV too high. So a change in the barrier for electrons between insulators was no better than predicting none.", "caveats": ["By our own rule, a cell is partly crystallised if its cations' strongest Bragg peak is over half a perfect crystal's. Glassy ones have 0.15 to 0.4 of it, and some lie between.", "The hybrid's gaps of these glasses can miss those of real films by about 2 eV either way. Silica's is 9.9 eV against a measured 8.9 (Afanas'ev and Stesmans, 2000), and MgO's barriers on GaN are 2.3 eV for holes and 0.1 for electrons, against a measured 1.2 and 2.8 (Supardan and colleagues, 2019)."], "quench_ps": 14.7, "partly_crystallised": false, "density_g_cm3": 3.823, "optical_permittivity_zz": 4.682, "gap_ev": {"r2scan": 3.317, "hse06": 4.505, "dielectric_dependent_pbe0": 4.921, "dielectric_dependent_pbe0_with_vibrations": 4.823}, "cations": {"La": {"anions_around": 7.5, "median_bond_angstrom": 2.538}, "Ti": {"anions_around": 5.258, "median_bond_angstrom": 1.914}}, "largest_force_left_ev_angstrom": 0.033, "structure_from_learned_potential": {"lattice_angstrom": [[11.057, 0.0, 0.0], [0.0, 11.057, 0.0], [0.0, 0.0, 11.057]], "sites_fractional": [["O", 0.6238, 0.6087, 0.2847], ["Ti", 0.0302, 0.0018, 0.3965], ["Ti", 0.7148, 0.6548, 0.66], ["Ti", 0.3237, 0.13, 0.7985], ["O", 0.7369, 0.4101, 0.3294], ["O", 0.0931, 0.3184, 0.0265], ["O", 0.433, 0.0885, 0.94], ["Ti", 0.2097, 0.5875, 0.2859], ["Ti", 0.3137, 0.9645, 0.5153], ["Ti", 0.8304, 0.9579, 0.7977], ["O", 0.8979, 0.765, 0.1681], ["O", 0.1682, 0.1272, 0.3274], ["Ti", 0.0802, 0.4425, 0.5305], ["Ti", 0.4339, 0.7775, 0.6721], ["O", 0.8475, 0.5517, 0.1015], ["O", 0.8561, 0.0296, 0.6458], ["O", 0.9, 0.8957, 0.4208], ["O", 0.7459, 0.7212, 0.5112], ["Ti", 0.5336, 0.4579, 0.9596], ["O", 0.4984, 0.8624, 0.0551], ["Ti", 0.4997, 0.6851, 0.3605], ["La", 0.0444, 0.1465, 0.6634], ["O", 0.8953, 0.8771, 0.9347], ["O", 0.6681, 0.0015, 0.5037], ["O", 0.1443, 0.7164, 0.7907], ["O", 0.6848, 0.0093, 0.8567], ["O", 0.5856, 0.7123, 0.7524], ["Ti", 0.4688, 0.2098, 0.1114], ["O", 0.9396, 0.4656, 0.4523], ["Ti", 0.4766, 0.5127, 0.581], ["O", 0.2873, 0.2038, 0.124], ["O", 0.2513, 0.2751, 0.808], ["Ti", 0.9621, 0.2264, 0.0048], ["O", 0.1228, 0.9528, 0.5241], ["O", 0.2377, 0.5051, 0.929], ["O", 0.2213, 0.0098, 0.8973], ["O", 0.4909, 0.2983, 0.2532], ["Ti", 0.8667, 0.7142, 0.0081], ["O", 0.1485, 0.6396, 0.1268], ["O", 0.494, 0.6846, 0.5295], ["O", 0.4936, 0.6145, 0.9735], ["O", 0.4636, 0.9215, 0.5906], ["Ti", 0.053, 0.9679, 0.9349], ["O", 0.372, 0.5954, 0.6981], ["O", 0.5517, 0.8299, 0.31], ["O", 0.0834, 0.9343, 0.2477], ["La", 0.8425, 0.6182, 0.339], ["O", 0.6245, 0.4407, 0.1131], ["O", 0.0538, 0.0847, 0.0697], ["La", 0.8035, 0.272, 0.4696], ["O", 0.2408, 0.4357, 0.21], ["O", 0.6031, 0.241, 0.5133], ["Ti", 0.7917, 0.3789, 0.7708], ["O", 0.6921, 0.462, 0.9005], ["O", 0.6014, 0.2281, 0.0067], ["O", 0.2559, 0.0686, 0.6657], ["O", 0.092, 0.831, 0.024], ["O", 0.0412, 0.9347, 0.7607], ["O", 0.474, 0.483, 0.4109], ["Ti", 0.5933, 0.1443, 0.8613], ["O", 0.2764, 0.8088, 0.6097], ["O", 0.0076, 0.7123, 0.6122], ["O", 0.3609, 0.3882, 0.6043], ["O", 0.6906, 0.2513, 0.7747], ["O", 0.7128, 0.7299, 0.965], ["Ti", 0.5895, 0.4379, 0.2806], ["Ti", 0.1868, 0.0752, 0.1775], ["Ti", 0.5545, 0.7563, 0.9279], ["Ti", 0.0597, 0.7821, 0.1896], ["O", 0.9829, 0.6315, 0.9172], ["O", 0.4846, 0.1382, 0.7238], ["Ti", 0.7883, 0.9026, 0.5423], ["Ti", 0.7825, 0.4168, 0.0463], ["O", 0.7879, 0.8238, 0.7076], ["Ti", 0.5396, 0.1045, 0.56], ["O", 0.2977, 0.9536, 0.1297], ["Ti", 0.176, 0.6666, 0.9593], ["O", 0.3371, 0.9186, 0.3637], ["O", 0.107, 0.4871, 0.6966], ["Ti", 0.0088, 0.6093, 0.7471], ["O", 0.3961, 0.1161, 0.4787], ["O", 0.3495, 0.6708, 0.2874], ["Ti", 0.1163, 0.8238, 0.6608], ["O", 0.2006, 0.5028, 0.4323], ["O", 0.8539, 0.2765, 0.1159], ["O", 0.887, 0.3533, 0.9051], ["O", 0.4105, 0.3632, 0.035], ["O", 0.8428, 0.5623, 0.7255], ["O", 0.4398, 0.8578, 0.8259], ["Ti", 0.4458, 0.923, 0.2244], ["O", 0.501, 0.0702, 0.2041], ["O", 0.4598, 0.4114, 0.8159], ["O", 0.3017, 0.7597, 0.9692], ["Ti", 0.356, 0.9211, 0.968], ["Ti", 0.3107, 0.4408, 0.7608], ["La", 0.315, 0.3015, 0.3984], ["O", 0.8953, 0.3182, 0.6557], ["O", 0.9449, 0.1059, 0.874], ["O", 0.6386, 0.5023, 0.625], ["O", 0.9568, 0.1343, 0.4479], ["O", 0.1308, 0.2921, 0.5265], ["O", 0.0712, 0.6841, 0.3273], ["Ti", 0.2427, 0.3775, 0.0568]]}, "structure_after_r2scan": {"lattice_angstrom": [[11.355, 0.067, 0.285], [0.067, 10.781, 0.045], [0.285, 0.045, 11.105]], "sites_fractional": [["O", 0.6252, 0.5983, 0.2911], ["Ti", 0.0413, 0.0079, 0.4002], ["Ti", 0.7199, 0.655, 0.658], ["Ti", 0.3248, 0.1271, 0.7972], ["O", 0.7361, 0.3912, 0.3312], ["O", 0.0877, 0.3291, 0.036], ["O", 0.4306, 0.0863, 0.9324], ["Ti", 0.2049, 0.5881, 0.2863], ["Ti", 0.3178, 0.9648, 0.5147], ["Ti", 0.8279, 0.96, 0.8026], ["O", 0.8949, 0.7659, 0.1715], ["O", 0.1711, 0.1261, 0.3219], ["Ti", 0.0698, 0.4448, 0.5309], ["Ti", 0.4378, 0.7776, 0.6718], ["O", 0.8397, 0.5519, 0.106], ["O", 0.8616, 0.0353, 0.6531], ["O", 0.9115, 0.9022, 0.431], ["O", 0.752, 0.7293, 0.5121], ["Ti", 0.5378, 0.4489, 0.9653], ["O", 0.4907, 0.8573, 0.049], ["Ti", 0.4926, 0.6762, 0.3559], ["La", 0.0494, 0.1491, 0.6641], ["O", 0.8947, 0.8857, 0.9393], ["O", 0.6833, 0.0197, 0.5104], ["O", 0.1411, 0.7089, 0.7895], ["O", 0.6811, 0.0117, 0.8569], ["O", 0.5912, 0.7164, 0.7462], ["Ti", 0.4577, 0.214, 0.1089], ["O", 0.9361, 0.4609, 0.4496], ["Ti", 0.4846, 0.5102, 0.581], ["O", 0.2828, 0.2039, 0.1097], ["O", 0.258, 0.2768, 0.8178], ["Ti", 0.9656, 0.2301, 0.0059], ["O", 0.1306, 0.9556, 0.5257], ["O", 0.2394, 0.5032, 0.927], ["O", 0.2234, 0.0087, 0.8965], ["O", 0.4833, 0.295, 0.2513], ["Ti", 0.8618, 0.7196, 0.0122], ["O", 0.1503, 0.6387, 0.1265], ["O", 0.4926, 0.6824, 0.5235], ["O", 0.5004, 0.6124, 0.9681], ["O", 0.4676, 0.9208, 0.5804], ["Ti", 0.0527, 0.9698, 0.9322], ["O", 0.3875, 0.5966, 0.7065], ["O", 0.5437, 0.8228, 0.2974], ["O", 0.0778, 0.9364, 0.2455], ["La", 0.8368, 0.6064, 0.3346], ["O", 0.6251, 0.4352, 0.1175], ["O", 0.0546, 0.0866, 0.067], ["La", 0.7944, 0.2608, 0.4884], ["O", 0.229, 0.4282, 0.2209], ["O", 0.5891, 0.2511, 0.5069], ["Ti", 0.802, 0.3811, 0.7751], ["O", 0.6956, 0.4587, 0.9037], ["O", 0.5838, 0.2397, 0.9937], ["O", 0.2613, 0.0752, 0.6629], ["O", 0.0863, 0.8288, 0.0211], ["O", 0.0491, 0.9353, 0.7618], ["O", 0.4721, 0.4776, 0.4128], ["Ti", 0.5901, 0.1513, 0.849], ["O", 0.2835, 0.8111, 0.6182], ["O", 0.0131, 0.7142, 0.6135], ["O", 0.3659, 0.3897, 0.6134], ["O", 0.6951, 0.2537, 0.7643], ["O", 0.7134, 0.7341, 0.9632], ["Ti", 0.5928, 0.4242, 0.2867], ["Ti", 0.1828, 0.0725, 0.1719], ["Ti", 0.5608, 0.7569, 0.9218], ["Ti", 0.0524, 0.7809, 0.1887], ["O", 0.9729, 0.6339, 0.9199], ["O", 0.4871, 0.1374, 0.7171], ["Ti", 0.7977, 0.908, 0.5482], ["Ti", 0.7798, 0.4163, 0.0471], ["O", 0.7954, 0.8241, 0.7118], ["Ti", 0.5373, 0.1053, 0.5527], ["O", 0.292, 0.9469, 0.1287], ["Ti", 0.1747, 0.6678, 0.9561], ["O", 0.3327, 0.9121, 0.3636], ["O", 0.0868, 0.4808, 0.6972], ["Ti", 0.0032, 0.6111, 0.75], ["O", 0.399, 0.1147, 0.4712], ["O", 0.3481, 0.6623, 0.2839], ["Ti", 0.122, 0.8223, 0.66], ["O", 0.1937, 0.5132, 0.4398], ["O", 0.847, 0.2706, 0.1112], ["O", 0.8927, 0.3574, 0.9047], ["O", 0.4047, 0.3792, 0.0485], ["O", 0.8413, 0.5599, 0.7258], ["O", 0.4438, 0.8597, 0.8218], ["Ti", 0.4361, 0.9161, 0.2195], ["O", 0.4885, 0.0665, 0.1941], ["O", 0.4716, 0.3993, 0.8219], ["O", 0.2976, 0.7579, 0.9593], ["Ti", 0.3571, 0.9212, 0.9646], ["Ti", 0.3284, 0.4378, 0.7748], ["La", 0.3161, 0.3088, 0.4087], ["O", 0.9019, 0.3188, 0.6556], ["O", 0.9522, 0.1118, 0.8752], ["O", 0.6436, 0.5057, 0.6147], ["O", 0.9652, 0.1414, 0.4532], ["O", 0.1349, 0.2948, 0.5268], ["O", 0.0629, 0.6819, 0.3252], ["Ti", 0.2367, 0.3776, 0.0642]]}, "run_times": ["r²SCAN and HSE06 on the channel's crystal in our DFT code (8 atoms): 8 s on 16 vCPUs (Intel Xeon).", "melt and quench of the insulator on the channel with PET-MAD, 10 runs (283 atoms): 866 to 1,458 s each on 16 vCPUs (AMD EPYC, Intel Xeon).", "r²SCAN relaxation of the stack in our DFT code, 10 runs (379 atoms): 269 to 809 s each on 16 vCPUs (Intel Xeon).", "melt, quench and vibrations of the glass with PET-MAD, on its energy's gradient, 6 runs (103 atoms): 3,712 to 4,238 s each on 4 vCPUs (AMD EPYC).", "r²SCAN relaxation of the glass in our DFT code, 6 runs (103 atoms): 164 to 595 s each on 16 vCPUs (AMD EPYC, Intel Xeon).", "levels of the glass in our DFT code, once with HSE06 and twice with dielectric-dependent PBE0, 6 runs (103 atoms): 295 to 743 s each on 16 vCPUs (AMD EPYC, Intel Xeon)."]}